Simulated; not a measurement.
{"formula": "NiSiSe", "space_group": "Pca2_1", "property": "relaxed structure and formation energy", "method": {"name": "r²SCAN", "program": "dft", "known_error": "On compounds other than oxides and halides in our tests, it missed measured formation enthalpies by 0.06 eV per atom and volumes by 1.6% on average. Its competing phases and elements may have used any of our builds. Put on one zero, their energies agreed within 0.13 meV per atom in nine of ten, but about one magnetic run in fifty ended in another state."}, "notes": ["A learned potential took the relaxation's first steps, and DFT finished it. No distortion of lower symmetry was looked for, except any that an order of spins or orbitals brings, so the crystal may be unstable against one.", "The hull is built from a list of measured and predicted phases of these elements, in the same method. Most of those were relaxed by a learned potential and then loosely by DFT, which in a few left the potential's cell as it was.", "In our tests the cohesive energies of 22 transition metals missed by 0.4 eV per atom on average, and a compound carries its elements' errors in proportion.", "The formation energy is relative to ferromagnetic fcc Ni, diamond Si and trigonal Se.", "Our list of phases has no other structure of this formula, so none was compared."], "caution": "Some of these results are doubtful; see the notes after them.", "structure": {"cell": {"a": 5.68, "b": 5.756, "c": 5.645}, "sites": [["Ni", "4a", 0.0101, 0.2406, 0], ["Si", "4a", 0.1196, 0.1195, 0.3787], ["Se", "4a", 0.1201, 0.6357, 0.1155]], "relaxed_in": "r²SCAN", "before_relaxation": {"source": "a calculated one from the Alexandria database", "space_group": "Pca2_1", "cell": {"a": 5.711, "b": 5.779, "c": 5.676}, "sites": [["Ni", "4a", 0.01, 0.2412, 0], ["Si", "4a", 0.1215, 0.1185, 0.3767], ["Se", "4a", 0.1205, 0.6359, 0.1156]]}}, "values": {"formation_energy_eV_per_atom": -0.325, "energy_above_hull_meV_per_atom": 202, "cohesive_energy_eV_per_atom": 4.27, "band_gap_eV": 0.22, "gap_is_direct": false, "least_direct_gap_eV": 0.62, "density_g_per_cm3": 5.96, "volume_Å3_per_atom": 15.38, "magnetic_order": "none", "dimensions_of_bonding": 3, "is_polar": true, "nearest_neighbours_Å": {"Ni–Si": 2.3, "Si–Se": 2.37}, "neighbours": {"Ni": "3 Si (1 at 2.30, 1 at 2.32 and 1 at 2.33 Å) and 3 Se (1 at 2.40, 1 at 2.42 and 1 at 2.45 Å)", "Si": "3 Ni (1 at 2.30, 1 at 2.32 and 1 at 2.33 Å) and 1 Se at 2.37 Å [1 more Se at 3.16 Å]", "Se": "1 Si at 2.37 Å and 3 Ni (1 at 2.40, 1 at 2.42 and 1 at 2.45 Å)"}, "shortest_distances_of_other_pairs_Å": {"Si–Si": 3.16, "Ni–Ni": 3.92}, "lowest_mixture_of_other_formulas": [{"formula": "Ni2Si", "space_group": "Pnma", "share_of_atoms": 0.5, "formation_energy_eV_per_atom": -0.529, "structure_is_from": "the Materials Project"}, {"formula": "SiSe2", "space_group": "P2_1/c", "share_of_atoms": 0.5, "formation_energy_eV_per_atom": -0.526, "structure_is_by_analogy": true}], "energy_above_that_mixture_meV_per_atom": 202}, "notes_on_the_results": {"notes": ["With a gap as narrow as this crystal's, r²SCAN can put the wrong valley lowest, as it does in Ge.", "Through its 3 Se, Ni shares corners with 6 Ni (Ni–Se–Ni 116°). That count leaves out Si.", "The SiSe₂ in the mixture lies 9 meV per atom below a measured form, which is in space group Ibam (COD 2107125).", "No moments survive from a start with parallel spins.", "The band gap is indirect, from a point near k = (0.34, 0.34, 0) to a point near k = (0, 0.1, 0). The least direct gap lies at a point near k = (0, 0.23, 0). Here k is in the reciprocal axes of the conventional cell.", "In r²SCAN, a gap as narrow as this crystal's is often half the real one, or less."]}, "run_times": {"relaxation_and_ground_state": ["The learned potential PET-OMat, first guess at the structure, which DFT may not use (12 atoms): 9 s on 4 vCPUs (AMD EPYC).", "r²SCAN single point, 5 runs (12 atoms): from 14 s (54 k-points, light settings) to 44 s (200 k-points) on 4 vCPUs (Intel Xeon), summing to 2.7 min.", "r²SCAN relaxation (12 atoms, 96 k-points, 6 steps): 49 s on 4 vCPUs (Intel Xeon).", "r²SCAN single point with band energies (12 atoms, 128 k-points, bands at 143 k-points): 11 s on 16 vCPUs (AMD EPYC).", "r²SCAN single point with band energies, 2 runs (12 atoms, 128 k-points): 42 s (bands at 41 k-points) and 45 s (bands at 62 k-points) on 4 vCPUs (Intel Xeon).", "Together these used 23 vCPU-minutes."]}}